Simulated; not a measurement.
{"property": "nucleation of a metal on a surface: a small cluster, flat against heaped", "metal": "Cu", "atoms": 2, "substrate": "bare monoclinic WO₃(001)", "series": ["Cu clusters on bare monoclinic WO₃(001), by the number of atoms", "Clusters of 2 atoms on bare monoclinic WO₃(001), by the metal", "Clusters of 2 Cu atoms, by the substrate"], "slab": "The slab was cut from the bulk crystal, with 4 layers of octahedra, of which the lowest 2 are held. Half of the outer W keep their upright O. Its back is bare and relaxed. Its cell has 128 atoms. The crystal's relaxed lattice is up to 2.5% from the measured one (Acta Cryst. B 25, 1420), and the slab's W planes lie 3 to 4% further apart than in that relaxed crystal. A metal can give electrons to this oxide's low empty band. Its energies would then depend more on the cell, the k-mesh and any self-trapping, which weren't tested here.", "method": "Plane-wave PAW DFT, with a dipole correction, a 2×2 k-mesh and 0.03 eV of Gaussian smearing, from which the energies are extrapolated to none. r²SCAN+rVV10 (cutoff 570 eV) chose the structures. PBEsol (510 eV) and rev-vdW-DF2 (510 eV) relaxed those again wherever they give a value, with no wider search. All are on r²SCAN+rVV10's lattice. HSE06+D3(BJ) (510 eV) gives single points on r²SCAN+rVV10's structures. In the DFT code each final energy had a search for lower electronic states with collinear spins, which doesn't try every magnetic order. There is no spin–orbit, zero-point or thermal term, and no vibrations were calculated. The free atom is in each method's lowest state, which needn't be the real atom's.", "search": "The learned potentials PET-MAD-S v1.6.0 and PET-OMat-S v1.0.0 (with D3) and a third one relaxed 406 random, grown and altered starts, some of them as deep as the lone adatom, and any that split or came within 4.3 Å of its periodic image was dropped. r²SCAN+rVV10 at 450 eV on a 1×1 k-mesh shifted off Γ began to relax 17 of their low structures, and went on with 8, of which 3 had the full settings. A potential also chose some of the relaxations' steps, but every structure here ends on DFT's own forces (at most 0.06 eV/Å, or 0.08 in the other relaxed methods).", "definitions": "A cluster is heaped if an atom sits on top of others, or stands over 1.2 Å above one and clearly further from the slab, so an upright one counts. Any other is called flat, and can be tilted, puckered or even three-dimensional. Either may be a saddle. One under which a bond of the slab has parted counts apart, as reacted. Reactions, alloying and defects weren't searched for. But for their difference, the energies are of the lower of flat and heaped, and a positive binding is a gain.", "known_errors": "This method missed our own marks against measurements. In r²SCAN+rVV10, dimers' binding on metals had a median error of 47% (0.09 eV; always guessing the measured median gives 34%), too strong in 6 of 14, with the right sign in 10 of 11 changes over 0.1 eV. Lone atoms' binding, nearly all on metals, had a median error of 26% (0.53 eV; always guessing the measured median gives 15%), too strong in 21 of 26, with the right sign in 48 of 62 changes over 0.1 eV. Whether the flat cluster of six is the lower gave the observed wetting in 50 of 59 pairs, and wrongly said 'wets' in 9 and 'does not wet' in 0, while guessing that metals alone are wetted gets 50. No nitride, silica or passivated face was among these. A search of twice the effort from another seed, on 25 random pairs of this sort, ended over 0.1 eV lower for 8 of 129 structures and as much higher for 1 (by at most 1.2 eV, or 11% of that one's binding against free atoms). It found 6 forms that the first hadn't, and missed 3. With a denser mesh (and a metal one layer thicker) or a wider sheet, the binding per atom of 12 clusters of four against free atoms moved by at most 0.09 eV (2%). Heaped less flat moved by at most 0.11 eV (10% of its mean size), but for one case whose new search missed the lowest heap, by 2.0 eV.", "doubts": ["Some of these results are doubtful; see the notes after them."], "energies_eV": {"heaped less flat, for the whole cluster (positive if flat is lower)": {"r²SCAN+rVV10": 2.2, "PBEsol": 2.07, "rev-vdW-DF2": 1.58, "HSE06+D3(BJ)": 1.46}, "binding per atom, against lone adatoms": {"r²SCAN+rVV10": -0.38, "PBEsol": -0.42, "rev-vdW-DF2": -0.46, "HSE06+D3(BJ)": -0.37}, "binding of the last atom, against a lone adatom": {"r²SCAN+rVV10": -0.77, "PBEsol": -0.85, "rev-vdW-DF2": -0.91, "HSE06+D3(BJ)": -0.73}, "energy per atom over the bulk metal": {"r²SCAN+rVV10": 1.02, "PBEsol": 0.97, "rev-vdW-DF2": 0.92}, "binding per atom, against free atoms": {"r²SCAN+rVV10": 3.11, "PBEsol": 3.11, "rev-vdW-DF2": 2.68, "HSE06+D3(BJ)": 2.31}}, "agreement_on_the_sign": {"heaped less flat, for the whole cluster (positive if flat is lower)": "all 4 methods agree", "binding per atom, against lone adatoms": "all 4 methods agree"}, "structures_in_r²SCAN+rVV10": {"surface_cell_ang": [[10.42, 0.0], [-0.04, 10.42]], "flat": {"shape": "a line", "raised_atoms": 0, "distances_between_neighbours_ang": [2.6], "each_atom's_nearest_in_the_slab_ang": ["O 1.84, O 1.90", "O 1.87, O 1.87"], "heights_over_the_clean_slab's_highest_atom_but_H_ang": [-0.15, -0.37], "largest_move_of_a_slab_atom_but_H_ang": 0.76, "bader_charge_e": 1.47, "atoms'_Hirshfeld_moments_muB": [0.0, 0.0], "moment_of_the_cell_muB": 0.4, "work_function_eV": 5.13, "binding_within_the_cluster_lifted_off_and_frozen_eV": 1.78, "binding_of_that_frozen_cluster_to_the_slab_eV": 4.45, "distance_to_its_periodic_image_ang": 8.6, "atoms_from_its_middle_ang": ["Cu 1.01 0.81 0.11", "Cu -1.01 -0.81 -0.11"], "nearest_slab_atoms_ang": ["O 1.23 2.63 -0.10", "O 0.84 -1.07 0.00", "O -2.35 -0.39 -1.35", "O 0.06 -0.30 -2.38", "O 2.75 -0.30 -1.54", "W -1.31 0.99 -2.32", "O 0.06 -2.97 -1.82", "W 1.39 -1.63 -1.73", "O -3.78 -2.02 0.25", "O -0.05 2.30 -2.36", "O 2.72 2.19 -2.23", "W 1.38 3.47 -1.66", "W -3.84 -1.73 -1.42", "O -2.51 -3.03 -1.96"]}, "heaped": {"shape": "a line", "raised_atoms": 1, "distances_between_neighbours_ang": [2.19], "each_atom's_nearest_in_the_slab_ang": ["O 4.00", "O 1.81"], "heights_over_the_clean_slab's_highest_atom_but_H_ang": [3.73, 1.68], "largest_move_of_a_slab_atom_but_H_ang": 0.11, "bader_charge_e": 0.48, "atoms'_Hirshfeld_moments_muB": [-0.4, -0.2], "moment_of_the_cell_muB": -0.5, "work_function_eV": 5.4, "binding_within_the_cluster_lifted_off_and_frozen_eV": 2.26, "binding_of_that_frozen_cluster_to_the_slab_eV": 1.76, "distance_to_its_periodic_image_ang": 10.0, "atoms_from_its_middle_ang": ["Cu -0.18 -0.34 1.02", "Cu 0.18 0.34 -1.02"], "nearest_slab_atoms_ang": ["O 0.49 0.79 -2.75"]}}, "states_in_HSE06+D3(BJ)": {"flat": {"moment_of_the_cell_muB": -0.4, "work_function_eV": 5.03}, "heaped": {"moment_of_the_cell_muB": -0.6, "work_function_eV": 5.08}, "clean slab": {"band_edges_from_the_vacuum_on_a_2x2_mesh_through_Gamma_eV": [-9.0, -6.79]}, "D3's_part_of_heaped_less_flat_which_can_jump_with_coordination_eV": 0.28}, "lone_adatom": {"binding_against_the_free_atom_eV": {"r²SCAN+rVV10": 3.5, "PBEsol": 3.54, "rev-vdW-DF2": 3.14, "HSE06+D3(BJ)": 2.67}, "in_r²SCAN+rVV10": {"each_atom's_nearest_in_the_slab_ang": ["O 1.84, O 1.88"], "heights_over_the_clean_slab's_highest_atom_but_H_ang": [0.0], "largest_move_of_a_slab_atom_but_H_ang": 0.69, "bader_charge_e": 0.8, "atoms'_Hirshfeld_moments_muB": [0.0], "moment_of_the_cell_muB": -0.2, "work_function_eV": 5.9}}, "free_atom's_unpaired_electrons": {"r²SCAN+rVV10": 1.0, "PBEsol": 1.0, "rev-vdW-DF2": 1.0, "HSE06+D3(BJ)": 1.0}, "bulk_metal_cohesive_energy_eV": {"r²SCAN+rVV10": 4.14, "PBEsol": 4.08, "rev-vdW-DF2": 3.6}, "clean_slab_in_r²SCAN+rVV10": {"band_edges_from_the_vacuum_on_a_2x2_mesh_through_Gamma_eV": [-8.25, -6.91]}, "notes_on_the_results": {"doubts": ["The flat cluster lies down in the surface or beneath it, and the heaped one higher, so heaped less flat compares two places, and isn't a preference of shape.", "The program questioned the state or energy of the lone adatom in HSE06+D3(BJ) (dispersion_reference_change, excitonic_instability), the flat cluster in HSE06+D3(BJ) (dispersion_reference_change, excitonic_instability), the heaped cluster in HSE06+D3(BJ) (dispersion_reference_change) and the clean slab in HSE06+D3(BJ) (dispersion_reference_change)."]}, "run_times": ["relaxations with a learned potential, and not DFT, 5 runs (129 to 130 atoms): 1 to 18 s each on one shared H100.", "search for a cluster's structures on the learned potential PET-MAD-S v1.6.0, 2 runs (129 to 130 atoms): 713 to 1,283 s each on 8 vCPUs (AMD EPYC).", "search for a cluster's structures on the learned potential PET-OMat-S v1.0.0, 2 runs (129 to 130 atoms): 572 to 996 s each on 8 vCPUs (AMD EPYC).", "r²SCAN+rVV10 points of a first look at a cluster, in the DFT code, 6 runs (129 to 130 atoms): 154 to 913 s each on 8 vCPUs (AMD EPYC 9755, Intel Xeon).", "r²SCAN+rVV10 points of a first look at a cluster (first steps chosen on PET-MAD-S v1.6.0, corrected to them), in the DFT code, 11 runs (129 to 130 atoms): 240 to 753 s each on 8 vCPUs (AMD EPYC, AMD EPYC 9755, Intel Xeon).", "r²SCAN+rVV10 points of a first look at a cluster (first steps chosen on PET-OMat-S v1.0.0, corrected to them), in the DFT code, 8 runs (129 to 130 atoms): 211 to 553 s each on 8 vCPUs (AMD EPYC, AMD EPYC 9755, Intel Xeon).", "r²SCAN+rVV10 points that relax a cluster, in the DFT code, 2 runs (130 atoms): 221 to 405 s each on 8 vCPUs (AMD EPYC, AMD EPYC 9755).", "r²SCAN+rVV10 points that relax a cluster (first steps chosen on PET-MAD-S v1.6.0, corrected to them), in the DFT code, 6 runs (129 to 130 atoms): 246 to 2,438 s each on 8 vCPUs (AMD EPYC, AMD EPYC 9755, Intel Xeon).", "r²SCAN+rVV10 points that relax a cluster (first steps chosen on PET-OMat-S v1.0.0, corrected to them), in the DFT code, 4 runs (129 to 130 atoms): 929 to 2,374 s each on 8 vCPUs (AMD EPYC, AMD EPYC 9755, Intel Xeon).", "r²SCAN+rVV10 points that relax a cluster, with the search for lower states, in the DFT code, 2 runs (130 atoms): 2,536 to 3,446 s each on 16 vCPUs (Intel Xeon).", "r²SCAN+rVV10 points that relax a cluster, with the search for lower states (first steps chosen on PET-MAD-S v1.6.0, corrected to them), in the DFT code, 2 runs (129 to 130 atoms): 1,464 to 2,176 s each on 16 vCPUs (AMD EPYC, Intel Xeon).", "search for a cluster's structures at the lone adatom's depth, on the learned potential PET-MAD-S v1.6.0 (130 atoms): 184 s on 16 vCPUs (AMD EPYC).", "search for a cluster's structures at the lone adatom's depth, on the learned potential PET-OMat-S v1.0.0 (130 atoms): 291 s on 16 vCPUs (AMD EPYC).", "PBEsol points that relax a cluster, with the search for lower states, in the DFT code (130 atoms): 1,099 s on 16 vCPUs (Intel Xeon).", "rev-vdW-DF2 points that relax a cluster, with the search for lower states, in the DFT code (130 atoms): 722 s on 16 vCPUs (AMD EPYC).", "HSE06+D3(BJ) single point of a cluster on its slab, with the search for lower states, in the DFT code, 3 runs (129 to 130 atoms): 114 to 179 s each on one H100.", "r²SCAN+rVV10 single points of a cluster lifted off its slab, with the search for lower states, in the DFT code, 2 runs (2 atoms): 48 to 189 s each on 8 vCPUs (AMD EPYC, Intel Xeon).", "PBEsol points that relax a cluster, with the search for lower states (first steps chosen on PET-MAD-S v1.6.0, corrected to them), in the DFT code, 2 runs (129 to 130 atoms): 559 to 864 s each on 16 vCPUs (AMD EPYC 9755, Intel Xeon).", "rev-vdW-DF2 points that relax a cluster, with the search for lower states (first steps chosen on PET-MAD-S v1.6.0, corrected to them), in the DFT code, 2 runs (129 to 130 atoms): 754 to 831 s each on 16 vCPUs (AMD EPYC 9755, Intel Xeon).", "r²SCAN+rVV10 relaxation of a clean slab (128 atoms): 417 s on 16 vCPUs (AMD EPYC).", "test of whether clusters break a slab's bonds, on the learned potential PET-MAD-S v1.6.0 (132 atoms): 237 s on 4 vCPUs (Intel Xeon).", "test of whether clusters break a slab's bonds, on the learned potential PET-OMat-S v1.0.0 (132 atoms): 319 s on 4 vCPUs (Intel Xeon).", "drawing of a cluster's random starts, 14 runs (129 to 134 atoms): 3 to 4 s each on 4 vCPUs (AMD EPYC, Intel Xeon).", "PBEsol relaxation of a clean slab, 2 runs (128 atoms): 97 to 376 s each on 16 vCPUs (AMD EPYC).", "rev-vdW-DF2 relaxation of a clean slab, 2 runs (128 atoms): 125 to 245 s each on 16 vCPUs (AMD EPYC, Intel Xeon 6975P-C).", "r²SCAN+rVV10 single point of a clean slab, with the search for lower states, in the DFT code (128 atoms): 325 s on 16 vCPUs (Intel Xeon).", "r²SCAN+rVV10 states of a free atom in the DFT code (1 atoms): 40 s on 8 vCPUs (AMD EPYC).", "r²SCAN+rVV10 relaxation of a bulk metal in the DFT code (1 atoms): 10 s on 8 vCPUs (AMD EPYC).", "r²SCAN+rVV10 single point of a clean slab, for its band edges, in the DFT code (128 atoms): 28 s on 32 vCPUs (Intel Xeon).", "PBEsol single point of a clean slab, with the search for lower states, in the DFT code (128 atoms): 349 s on 16 vCPUs (Intel Xeon).", "PBEsol states of a free atom in the DFT code (1 atoms): 11 s on 8 vCPUs (AMD EPYC).", "PBEsol relaxation of a bulk metal in the DFT code (1 atoms): 8 s on 8 vCPUs (AMD EPYC).", "rev-vdW-DF2 single point of a clean slab, with the search for lower states, in the DFT code (128 atoms): 289 s on 16 vCPUs (AMD EPYC 9755).", "rev-vdW-DF2 states of a free atom in the DFT code (1 atoms): 20 s on 8 vCPUs (AMD EPYC).", "rev-vdW-DF2 relaxation of a bulk metal in the DFT code (1 atoms): 8 s on 8 vCPUs (AMD EPYC).", "HSE06+D3(BJ) single point of a clean slab, with the search for lower states, in the DFT code (128 atoms): 2,137 s on 32 vCPUs (Intel Xeon).", "HSE06+D3(BJ) states of a free atom in the DFT code (1 atoms): 29 s on 8 vCPUs (AMD EPYC).", "HSE06+D3(BJ) single point of a clean slab, for its band edges, in the DFT code (128 atoms): 59 s on 32 vCPUs (AMD EPYC)."]}